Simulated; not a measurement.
{"formula": "BaPd3Au9", "space_group": "C2/m", "property": "Mössbauer parameters", "of": {"nucleus": "197Au"}, "method": {"name": "r²SCAN", "program": "dft", "known_error": "Those of linear gold(I) were 11 to 38% too small, and those of square-planar gold(III) up to 1.9 mm/s off, most of all where the measured one is near zero."}, "notes": ["Spin–orbit coupling is left out, which can move the gradients at and beside Au. In our tests it moved some heavy elements' by next to nothing, and Bi's in Bi₂Se₃ by over half.", "Where the asymmetry is near 1, the signs and Vzz's axis say little."], "values": {"sites": {"Au1": {"isomer_shift_mm_per_s": null, "quadrupole_splitting_mm_per_s": -2.57, "Vzz_1e21_V_per_m2": -22.8, "asymmetry": 0.64, "Vzz_axis": "at 41° to its shortest bond (to Au)"}, "Au2": {"isomer_shift_mm_per_s": null, "quadrupole_splitting_mm_per_s": -2.32, "Vzz_1e21_V_per_m2": -21.6, "asymmetry": 0.25, "Vzz_axis": "at 31° to its shortest bond (to Au)"}, "Au3": {"isomer_shift_mm_per_s": null, "quadrupole_splitting_mm_per_s": -1.48, "Vzz_1e21_V_per_m2": -12.4, "asymmetry": 0.88, "Vzz_axis": "at 41° to its shortest bond (to Pd)"}}}, "structure": {"cell": {"a": 5.664, "b": 13.308, "c": 7.055, "beta": 111.63}, "sites": [["Ba", "2a", 0, 0, 0], ["Pd", "2c", 0, 0, 0.5], ["Pd", "4e", 0.25, 0.25, 0], ["Au", "2d", 0, 0.5, 0.5], ["Au", "8j", 0.1077, 0.388, 0.2205], ["Au", "8j", 0.1441, 0.1766, 0.3461]], "relaxed_in": "r²SCAN", "starting_structure": "a calculated one from the Alexandria database"}, "ground_state": {"method": "r²SCAN", "program": "dft", "energy_above_hull_meV_per_atom": 21, "magnetic_order": "none"}, "notes_on_the_results": {"notes": ["The parameters are for atoms at rest. Velocities are for the γ ray of 77.3 keV. The splitting has the sign of eQVzz, for the ground level's tabulated quadrupole moment Q of +547 mb (Stone, IAEA, INDC(NDS)-0833, 2021). A site's number counts its element's sites in the structure's order.", "At Au1 the isomer shift comes out as +1.09 mm/s.", "At Au2 the isomer shift comes out as +1.26 mm/s.", "At Au3 the isomer shift comes out as +0.48 mm/s.", "By Löwdin's projections in the DFT code, Au1's d orbitals hold 9.73 electrons, and dxy + dx²−y² − (dxz + dyz)/2 − dz² is +0.03, with z along the axis of Vzz; Au2's d orbitals hold 9.74 electrons, and dxy + dx²−y² − (dxz + dyz)/2 − dz² is +0.04, with z along the axis of Vzz; Au3's d orbitals hold 9.78 electrons, and dxy + dx²−y² − (dxz + dyz)/2 − dz² is +0.03, with z along the axis of Vzz. These counts move charge from anions to cations, so they compare only between sites with like neighbours, and to about 0.03 electron. A positive imbalance makes Vzz more positive, but uneven p orbitals, which aren't counted, often outweigh it.", "The isomer shift is against a source in Pt, from the density at the nucleus by a straight line that is fitted to the measured shifts of 12 sites. It misses those by nearly a fifth of their range, so the shift isn't given as a value."]}, "run_times": {"this_property": ["r²SCAN single point with electric field gradients (13 atoms, 864 k-points): 53 s on 16 vCPUs (Intel Xeon).", "r²SCAN single point with electric field gradients on a coarser k-mesh as a check (13 atoms, 420 k-points): 2.6 min on 4 vCPUs (Intel Xeon).", "r²SCAN single point (13 atoms, 420 k-points): 59 s on 16 vCPUs (Intel Xeon).", "Together these used 40 vCPU-minutes."]}}